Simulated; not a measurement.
{"formula": "La4MnOSe6", "space_group": "P6_3mc", "property": "phonon spectrum", "method": {"name": "harmonic phonons by finite displacements in r²SCAN", "program": "The DFT code for the forces and phonopy 4.13 for the interpolation, with our own scripts for the force constants and sums", "known_error": "In our tests of r²SCAN on magnetic insulators, mostly with a U, the highest optical frequency at Γ, without any longitudinal shift, was typically 1% from the measured one and at worst 35% (17 crystals), and the entropy, which lacks the spins' part, up to 22% too low (4)."}, "notes": ["The force constants are from frozen waves at 4 distinct wavevectors, on a superlattice that is at least 14 Å across.", "The LO–TO splitting is from Born charges and ε∞ found by perturbation theory with PBEsol+U, on the crystal as relaxed in PBEsol+U, with a U of 3.9 eV on Mn, so the longitudinal modes and the highest frequency are less sure than the rest.", "The optical frequencies at Γ are without the shift of the longitudinal modes.", "The sums over the modes are given whether or not the crystal survives to each temperature, and leave out anharmonicity, thermal expansion and the spins' part.", "An instability between the calculated wavevectors could be missed, as could a weak one to a uniform strain.", "The Debye temperature is that of a Debye spectrum with the same mean frequency, and can lie far from the usual one, which rests on the sound waves.", "The dispersion's lines are in the reciprocal axes of the conventional cell, and run from Γ up to the wave that doubles the primitive cell. A point with * is interpolated, which is least sure for the lowest branches, and can make a real mode imaginary. At ζ = 0 the longitudinal modes have their shift for that direction.", "The remaining notes are on the crystal's structure and ground state.", "r²SCAN can choose the wrong magnetic order, or give one to a crystal that really has none."], "caution": "The crystal's structure or ground state is in some doubt; see the notes after the results.", "structure": {"cell": {"a": 9.814, "c": 7.114}, "sites": [["La", "2b", "1/3", "2/3", 0], ["La", "6c", 0.1999, 0.8001, 0.4524], ["Mn", "2a", 0, 0, 0.2789], ["O", "2b", "1/3", "2/3", 0.3362], ["Se", "6c", 0.1247, 0.8753, 0.0552], ["Se", "6c", 0.47, 0.53, 0.7373]], "relaxed_in": "r²SCAN", "starting_structure": "a measured one from the Crystallography Open Database"}, "values": {"has_imaginary_modes": false, "highest_frequency_cm-1": 365, "optical_frequencies_at_gamma_cm-1": [29, 29, 57, 57, 59, 64, 68, 68, 68, 74, 75, 75, 81, 81, 85, 85, 89, 89, 104, 104, 106, 107, 112, 112, 112, 116, 116, 116, 116, 119, 126, 127, 127, 128, 130, 131, 131, 134, 134, 134, 134, 146, 148, 151, 151, 152, 152, 156, 157, 157, 158, 161, 164, 166, 171, 171, 171, 171, 173, 181, 181, 194, 204, 326, 328, 339, 339, 345, 345], "highest_longitudinal_frequency_at_gamma_cm-1": 363, "frequencies_at_zone_boundary_cm-1": {"M": [23, 34, 35, 36, 45, 49, 51, 55, 60, 65, 66, 71, 74, 77, 78, 84, 85, 87, 87, 92, 95, 99, 103, 103, 106, 107, 111, 111, 119, 119, 121, 123, 123, 124, 124, 124, 128, 129, 132, 133, 133, 134, 136, 138, 147, 147, 150, 151, 151, 152, 153, 154, 158, 161, 165, 166, 168, 168, 173, 173, 174, 178, 180, 187, 202, 210, 325, 326, 336, 345, 348, 365], "L": [28, 28, 32, 32, 55, 55, 62, 62, 64, 64, 72, 72, 78, 78, 82, 82, 89, 89, 91, 91, 97, 97, 101, 101, 102, 102, 113, 113, 115, 115, 118, 118, 123, 123, 126, 126, 129, 129, 134, 134, 137, 137, 139, 139, 144, 144, 145, 145, 147, 147, 157, 157, 158, 158, 160, 160, 163, 163, 173, 173, 175, 175, 181, 181, 206, 206, 332, 332, 340, 340, 356, 356], "A": [32, 32, 32, 32, 52, 52, 52, 52, 62, 62, 73, 73, 73, 73, 83, 83, 87, 87, 87, 87, 92, 92, 101, 101, 107, 107, 107, 107, 108, 108, 121, 121, 121, 121, 129, 129, 131, 131, 131, 131, 141, 141, 141, 141, 146, 146, 146, 146, 148, 148, 161, 161, 164, 164, 166, 166, 166, 166, 173, 173, 173, 173, 183, 183, 202, 202, 340, 340, 340, 340, 348, 348]}, "dispersion_cm-1": {"(ζ, 0, 0)": {"ζ = 0": [0, 0, 0, 29, 29, 57, 59, 60, 64, 68, 68, 68, 74, 75, 75, 81, 81, 85, 85, 89, 89, 104, 104, 106, 107, 112, 112, 114, 116, 116, 116, 118, 119, 126, 127, 128, 130, 131, 131, 133, 134, 134, 134, 146, 148, 148, 151, 151, 152, 156, 157, 157, 158, 161, 164, 164, 166, 171, 171, 171, 173, 173, 181, 194, 201, 204, 326, 328, 339, 345, 345, 363], "ζ = 1/4*": [18, 20, 31, 32, 41, 49, 54, 58, 60, 64, 70, 70, 72, 75, 79, 82, 83, 85, 88, 89, 92, 101, 102, 108, 108, 112, 114, 114, 115, 115, 117, 118, 123, 125, 127, 127, 129, 130, 132, 132, 132, 133, 136, 142, 146, 148, 148, 151, 151, 153, 155, 158, 162, 162, 163, 164, 166, 168, 170, 172, 173, 179, 181, 188, 202, 207, 326, 327, 337, 345, 347, 364], "ζ = 1/2": [23, 34, 35, 36, 45, 49, 51, 55, 60, 65, 66, 71, 74, 77, 78, 84, 85, 87, 87, 92, 95, 99, 103, 103, 106, 107, 111, 111, 119, 119, 121, 123, 123, 124, 124, 124, 128, 129, 132, 133, 133, 134, 136, 138, 147, 147, 150, 151, 151, 152, 153, 154, 158, 161, 165, 166, 168, 168, 173, 173, 174, 178, 180, 187, 202, 210, 325, 326, 336, 345, 348, 365]}, "(ζ, ζ, 0)": {"ζ = 0": [0, 0, 0, 29, 29, 57, 59, 60, 64, 68, 68, 68, 74, 75, 75, 81, 81, 85, 85, 89, 89, 104, 104, 106, 107, 112, 112, 114, 116, 116, 116, 118, 119, 126, 127, 128, 130, 131, 131, 133, 134, 134, 134, 146, 148, 148, 151, 151, 152, 156, 157, 157, 158, 161, 164, 164, 166, 171, 171, 171, 173, 173, 181, 194, 201, 204, 326, 328, 339, 345, 345, 363], "ζ = 1/3*": [31, 35, 35, 41, 46, 46, 50, 50, 56, 69, 69, 69, 77, 77, 77, 87, 87, 87, 89, 92, 92, 98, 103, 103, 107, 107, 111, 115, 115, 116, 120, 120, 123, 124, 126, 126, 128, 129, 129, 134, 135, 135, 137, 137, 145, 149, 150, 150, 151, 151, 154, 154, 154, 158, 165, 166, 170, 170, 173, 173, 173, 176, 183, 183, 206, 206, 326, 326, 336, 349, 349, 362], "ζ = 1/2": [23, 34, 35, 36, 45, 49, 51, 55, 60, 65, 66, 71, 74, 77, 78, 84, 85, 87, 87, 92, 95, 99, 103, 103, 106, 107, 111, 111, 119, 119, 121, 123, 123, 124, 124, 124, 128, 129, 132, 133, 133, 134, 136, 138, 147, 147, 150, 151, 151, 152, 153, 154, 158, 161, 165, 166, 168, 168, 173, 173, 174, 178, 180, 187, 202, 210, 325, 326, 336, 345, 348, 365]}, "(0, 0, ζ)": {"ζ = 0": [0, 0, 0, 29, 29, 57, 57, 59, 64, 68, 68, 68, 74, 75, 75, 81, 81, 85, 85, 89, 89, 104, 104, 106, 107, 112, 112, 112, 116, 116, 116, 116, 121, 127, 127, 128, 130, 131, 131, 134, 134, 134, 134, 146, 148, 151, 151, 152, 152, 156, 157, 157, 158, 161, 164, 166, 171, 171, 171, 171, 173, 181, 181, 184, 195, 204, 326, 339, 339, 345, 345, 357], "ζ = 1/4*": [23, 23, 29, 29, 50, 50, 50, 60, 64, 65, 65, 73, 75, 75, 76, 76, 80, 84, 84, 89, 89, 101, 106, 107, 107, 110, 110, 111, 115, 118, 118, 119, 119, 122, 126, 128, 128, 133, 133, 136, 136, 136, 136, 141, 147, 148, 148, 151, 151, 152, 159, 159, 159, 162, 164, 165, 171, 171, 172, 172, 175, 177, 177, 188, 195, 205, 334, 339, 339, 343, 343, 355], "ζ = 1/2": [32, 32, 32, 32, 52, 52, 52, 52, 62, 62, 73, 73, 73, 73, 83, 83, 87, 87, 87, 87, 92, 92, 101, 101, 107, 107, 107, 107, 108, 108, 121, 121, 121, 121, 129, 129, 131, 131, 131, 131, 141, 141, 141, 141, 146, 146, 146, 146, 148, 148, 161, 161, 164, 164, 166, 166, 166, 166, 173, 173, 173, 173, 183, 183, 202, 202, 340, 340, 340, 340, 348, 348]}}, "density_of_states": {"bin_width_cm-1": 20, "percent_of_modes": [0, 5, 5, 10, 10, 14, 16, 14, 13, 2, 3, 0, 0, 0, 0, 0, 4, 4, 1]}, "mean_frequency_cm-1": 137, "mean_frequency_by_element_cm-1": {"La": 106, "Mn": 124, "O": 330, "Se": 127}, "debye_temperature_of_the_mean_frequency_K": 262, "widest_gap_cm-1": 116, "branch_groups": [{"branches": 66, "range_cm-1": [0, 209], "kinetic_energy_percent": {"Se": 54, "La": 36}}, {"branches": 6, "range_cm-1": [325, 365], "kinetic_energy_percent": {"O": 95}}], "zero_point_energy_meV_per_atom": 25.4, "vibrational_free_energy_meV_per_atom": {"50 K": 24, "100 K": 19, "200 K": -6, "298 K": -41, "600 K": -195, "1000 K": -457}, "vibrational_entropy_J_per_K_mol_atoms": {"50 K": 5.9, "100 K": 15.8, "200 K": 30.2, "298 K": 39.5, "600 K": 56.5, "1000 K": 69.2}, "isochoric_heat_capacity_J_per_K_mol_atoms": {"50 K": 10.2, "100 K": 18.2, "200 K": 22.7, "298 K": 23.8, "600 K": 24.7, "1000 K": 24.8}, "isochoric_specific_heat_at_298_K_J_per_g_K": 0.26, "mean_on_site_force_constant_N_per_m": {"La": 114, "Mn": 56, "O": 105, "Se": 83}, "rms_displacement_along_one_axis_at_298_K_Å": {"La": 0.112, "Mn": 0.122, "O": 0.093, "Se": 0.107}, "rms_displacement_along_one_axis_at_0_K_Å": {"La": 0.039, "Mn": 0.054, "O": 0.059, "Se": 0.045}, "rms_displacement_by_axis_at_298_K_Å": {"La": {"c": 0.097, "perpendicular to c": 0.119}, "Mn": {"c": 0.124, "perpendicular to c": 0.122}, "O": {"c": 0.094, "perpendicular to c": 0.092}, "Se": {"c": 0.103, "perpendicular to c": 0.109}}}, "ground_state": {"method": "r²SCAN", "program": "dft", "energy_above_hull_meV_per_atom": 5, "magnetic_order": "antiferromagnetic"}, "notes_on_the_results": {"notes": ["The zone's boundary is listed only where a wave doubles the cell. The softest mode there has 63% of its kinetic energy on La and 36% on Se, and moves the atoms mostly perpendicular to c. La moves furthest.", "The forces are those of its calculated antiferromagnetic order at 0 K.", "The remaining notes are on the crystal's structure and ground state.", "Without a U, the gap in r²SCAN of a compound with moments on an open d shell can be several times too narrow."]}, "run_times": {"this_property": ["r²SCAN single point, 70 runs (spin-polarised): from 67 s (24 atoms, 72 k-points) to 5.8 min (48 atoms, 36 k-points) on 16 vCPUs (AMD EPYC), summing to 4.4 h.", "PBEsol+U single point (24 atoms, 36 k-points, spin-polarised): 79 s on 4 vCPUs (AMD EPYC).", "PBEsol+U single point (24 atoms, 96 k-points, spin-polarised): 40 s on 16 vCPUs (AMD EPYC).", "PBEsol+U relaxation (24 atoms, 36 k-points, spin-polarised, 6 steps): 53 s on 16 vCPUs (AMD EPYC).", "PBEsol+U single point with band energies, 2 runs (24 atoms, 96 k-points, spin-polarised): 1.9 min (bands at 51 k-points) and 2.3 min (bands at 71 k-points) on 16 vCPUs (AMD EPYC).", "PBEsol+U DFPT permittivity and Born charges with their ground state (24 atoms, 36 k-points, 288-point k-mesh for the field's response in a reduced basis, spin-polarised): 7.7 min on 32 vCPUs (AMD EPYC).", "phonopy, phonon spectrum and thermal properties from given force constants (24 atoms): 4 s on 4 vCPUs (AMD EPYC).", "phonopy, phonon density of states from given force constants (24 atoms): 2 s on 4 vCPUs (AMD EPYC).", "phonopy, phonon dispersion from given force constants (24 atoms): 1 s on 4 vCPUs (AMD EPYC).", "Together these used 76 vCPU-hours."]}}